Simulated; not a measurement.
{"formula": "GeTe2", "space_group": "Ibam", "property": "plasma frequency and Fermi velocity", "method": {"name": "r²SCAN+rVV10", "program": "The DFT code and BoltzTraP2 26.3.1", "known_error": "In our tests on 28 metals, its plasma frequencies missed the measured ones by 13% in the median and were mostly too high, most of all in the magnets Fe and FeSn, at 1.7 and 2.6 times the measured."}, "notes": ["BoltzTraP2 interpolated the bands from 428 irreducible k-points. The sums over the Fermi surface are at 300 K, without spin–orbit coupling. The plasma frequency is Drude's, unscreened. All electrons are taken to have one mean free path λ, which isn't calculated. Correlations that make electrons heavier are left out."], "caution": "Some of these results are doubtful; see the notes after them.", "values": {"plasma_frequency_eV": 1.04, "rms_fermi_velocity_1e5_m_per_s": 3.39, "resistivity_times_mean_free_path_1e-16_ohm_m2": 178, "lowest_plasma_frequency_eV": 0.97, "highest_plasma_frequency_eV": 1.11, "resistivity_times_mean_free_path_along_best_axis_1e-16_ohm_m2": 169, "resistivity_times_mean_free_path_along_worst_axis_1e-16_ohm_m2": 186}, "structure": {"cell": {"a": 6.77, "b": 9.313, "c": 6.578}, "sites": [["Ge", "4a", 0, 0, 0.25], ["Te", "8j", 0.2285, 0.1397, 0]], "relaxed_in": "r²SCAN+rVV10", "starting_structure": "a calculated one from the Open Quantum Materials Database"}, "ground_state": {"method": "r²SCAN+rVV10", "program": "dft", "energy_above_hull_meV_per_atom": 61, "magnetic_order": "none"}, "notes_on_the_results": {"notes": ["The plasma frequency is 1.11 eV along b, 1.03 along c and 0.97 along a, with a root mean square of 1.04. On their own k-mesh, these sums have 0.12 states per eV and atom at the Fermi level.", "The resistivity times λ is 169 × 10⁻¹⁶ Ω m² along b, 179 along c and 186 along a, with a harmonic mean of 178.", "In this method it has few carriers, whose number rests on a slight overlap of the bands, so these figures are only rough.", "The remaining notes are on the crystal's structure and ground state.", "Another structure of this formula, one built by analogy with a form of GeSe₂, in space group I-42d, whose strongest bonds, judged by their lengths, form a three-dimensional network, lies 36 meV per atom below the crystal.", "Spin–orbit coupling takes the ground state's density of states at the Fermi level from 0.13 to 0.10 per eV per atom."]}, "run_times": {"this_property": ["r²SCAN+rVV10 single point with band energies (6 atoms, 6×6×6 k-mesh, bands at 64 k-points): 19 s on 4 vCPUs (AMD EPYC).", "r²SCAN+rVV10 single point with band energies, 4 runs (6 atoms, 6×6×6 k-mesh): from 10 s (bands at 171 k-points) to 12 s (bands at 320 k-points) on 16 vCPUs (AMD EPYC), summing to 44 s.", "BoltzTraP2, band interpolation and Boltzmann transport, 3 runs (6 atoms, 3 bands): from 2 s (64 irreducible k-points) to 4 s (428 irreducible k-points) on 4 vCPUs (Intel Xeon), summing to 9 s.", "Together these used 14 vCPU-minutes."]}}